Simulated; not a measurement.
{"formula": "Ti4NbNi4P4", "space_group": "I4/m", "property": "Bader charges", "method": {"name": "r²SCAN, with Bader's analysis of the density", "program": "our DFT code", "known_error": "In our tests on over 100 crystals, our DFT code's and VASP's mean charges of an element differed by 0.01 e in the median, and by about 0.3 e at most, in perchlorates, where our DFT code's match a calculation with all the electrons."}, "notes": ["A Bader charge is not an oxidation state: in a salt it's usually smaller, and in an alloy it also counts how the atoms share the space.", "Our own script averages the atoms' charges, and gives any maximum of the density on a bond between two like atoms of a non-metal or metalloid to those atoms.", "Electrons between the atoms, as in an electride, count as an atom's unless the density has a maximum there."], "values": {"mean_charges_e": {"Ti": 1.37, "Nb": 0.45, "Ni": -0.14, "P": -1.34}, "mean_basin_volumes_Å3": {"Ti": 9.9, "Nb": 16.4, "Ni": 11.2, "P": 16.6}}, "structure": {"cell": {"a": 9.791, "c": 3.491}, "sites": [["Ti", "8h", 0.3003, 0.3723, 0], ["Nb", "2a", 0, 0, 0], ["Ni", "8h", 0.1088, 0.5837, 0], ["P", "8h", 0.0598, 0.2558, 0]], "relaxed_in": "r²SCAN", "starting_structure": "a calculated one, made by putting other elements into a structure from the Materials Project or the Crystallography Open Database and relaxing it with the learned potential PET-OMat"}, "ground_state": {"method": "r²SCAN", "program": "our DFT code", "energy_above_hull_meV_per_atom": 0, "magnetic_order": "none"}, "run_times": {"this_property": ["Our DFT code, r²SCAN single point with Bader charges (13 atoms, 648 k-points): 17 s on 16 vCPUs (AMD EPYC)."]}}